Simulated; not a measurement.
{"formula": "NdSF", "space_group": "P4/nmm", "property": "dielectric response", "method": {"name": "r²SCAN perturbation theory, at 0 K", "program": "our DFT code", "known_error": "In our tests against measurements, in r²SCAN, electronic permittivities of main-group and closed-shell compounds were typically 4% too high (65 crystals), and static ones under 20 were 4% off (85, mostly measured at room temperature), but no tested crystal had 4f in the core without being an oxide."}, "notes": ["The indices and the reflectance, at normal incidence, hold well below the gap and above the vibrations, and the polarisability is by Clausius and Mossotti's relation. A single permittivity is a mean over directions, and the single index and the reflectance follow from the mean electronic permittivity. The principal indices are listed lowest first, and the birefringence is their spread.", "Tensors have x along a and y in the plane of a and b, and a Born tensor is that of the atom at its site's listed position, with a row for each direction of the field.", "The listed frequencies are harmonic, at Γ and transverse, with each degenerate set given once. Stability away from Γ wasn't calculated.", "The remaining notes are on the crystal's structure and ground state.", "Nd is calculated as trivalent, with its 4f electrons held in the core, so their moment and levels are left out. Its PAW file is pslibrary's, regenerated with an added f projector that was set by agreement with VASP.", "The gap in r²SCAN is typically 20 to 30% too narrow, by our tests."], "structure": {"origin_choice": 2, "cell": {"a": 3.946, "c": 6.935}, "sites": [["Nd", "2c", 0.25, 0.25, 0.2281], ["S", "2c", 0.25, 0.25, 0.6487], ["F", "2a", 0.75, 0.25, 0]], "relaxed_in": "r²SCAN", "starting_structure": "a measured one from the Crystallography Open Database"}, "values": {"static_permittivity": 14.9, "electronic_permittivity": 5.34, "ionic_permittivity": 9.58, "refractive_index": 2.31, "principal_refractive_indices": [2.127, 2.397, 2.397], "birefringence": 0.27, "reflectance_below_the_gap": 0.157, "electronic_polarisability_Å3_per_formula_unit": 7.62, "static_permittivity_tensor": [[15.6, 0, 0], [0, 15.6, 0], [0, 0, 13.6]], "electronic_permittivity_tensor": [[5.75, 0, 0], [0, 5.75, 0], [0, 0, 4.53]], "born_charges_e": [{"site": "Nd", "mean": 4.04, "tensor": [[4.13, 0, 0], [0, 4.13, 0], [0, 0, 3.87]]}, {"site": "S", "mean": -2.36, "tensor": [[-2.76, 0, 0], [0, -2.76, 0], [0, 0, -1.57]]}, {"site": "F", "mean": -1.68, "tensor": [[-1.37, 0, 0], [0, -1.37, 0], [0, 0, -2.3]]}], "infrared_active_frequencies_cm-1": [200, 205, 214, 353], "permittivity_that_each_adds": [2.8, 6.52, 0.03, 0.22], "other_optical_frequencies_cm-1": [93, 167, 243, 268, 269, 302], "highest_polar_longitudinal_frequency_cm-1": 409}, "measured": ["Measured: refractive index 2.04 (tetragonal, PbFCl type, least principal value, immersion).", "Measured: refractive index 2.04 (at 589 nm, middle principal value)."], "ground_state": {"method": "r²SCAN", "program": "our DFT code", "energy_above_hull_meV_per_atom": 0, "magnetic_order_without_4f_moments": "none"}, "notes_on_the_results": {"notes": ["Of the 9.58 that the ions add to the mean permittivity, 6.52 comes from the vibration at 205 cm⁻¹ (kinetic energy 58% S, 26% Nd and 17% F) and 2.80 from that at 200 cm⁻¹ (53% S, 26% Nd and 21% F). The polar vibrations' mean frequency, weighted by what each adds and taken over inverse squares, is 205 cm⁻¹.", "The lowest optical vibration's kinetic energy is 95% Nd, and the highest one's 69% F and 31% S.", "The structure's symmetry forbids piezoelectricity."]}, "run_times": {"this_property": ["Our DFT code, r²SCAN DFPT Γ-point phonons, permittivity and Born charges with their ground state (6 atoms, 128 k-points, 128-point k-mesh for the field's response in a reduced basis, 1,008-point k-mesh for the sum of the electric susceptibility): 4.0 min on 4 vCPUs (Intel Xeon)."]}}